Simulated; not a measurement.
{"fragment": "Rh(hfac)(CO)2", "formula": "RhC7HO4F6", "abbreviations": {"hfac": "hexafluoroacetylacetonate, C5HO2F6"}, "face": "Rh(100)", "about": "Part of a network of reactions for the thermal atomic layer deposition of Rh on itself. The slab was cut from the crystal at rev-vdW-DF2's lattice (a = 3.811 Å), and is 7.6 Å thick, with its lowest 60% of atoms held. In rev-vdW-DF2 its surface energy is 14% above that of the lowest face that was tried, (111). In rev-vdW-DF2's tests of this slab with Cl, CO and an adatom, a finer k-mesh than the energies' moved an energy of adsorption by up to 0.01 eV (0.6%), a wider cell (where the site was the same) by 0.007 eV (0.4%), and more held layers by 0.02 eV (1.1%), where the percentages are of those energies' mean size.", "method": "Plane-wave PAW DFT. rev-vdW-DF2 made the structures and vibrations, from starts that learned potentials proposed, and r²SCAN+rVV10, optB88-vdW and RPBE are single points on those structures. optB88-vdW is close kin to rev-vdW-DF2, so their agreement shows little, and RPBE has no dispersion, so it binds large fragments too weakly. A star marks what is adsorbed. Each fragment is alone in its cell on a clean face, where a film that grows is crowded and rough. Energies are electronic, with no zero-point energy unless they say so. The slab is Rh125, with its lowest 75 atoms held, in a cell of 1.82 nm² by 25 Å, with a dipole correction. Its k-mesh is 2×2 shifted for structures and 3×3 shifted for energies, which are extrapolated from a Gaussian smearing of 0.2 eV. Each energy had a search for lower electronic states. rev-vdW-DF2's also tested for a magnet, and the other methods have spin only where it found one. Free molecules and solids were relaxed in rev-vdW-DF2 too, in cells and meshes of their own, and each method has one cutoff for them and the slab. Atoms count as bonded within 1.22 times the sum of their covalent radii plus 0.1 Å, and hollows of different stacking aren't told apart. Wavenumbers are with the slab held still, so by the reduced mass the stretch of a bond to one of its atoms is too low, by up to about half where that atom is much the lighter.", "search": "The learned potential PET-MAD relaxed 112 starts, which were made by bringing the free molecule down onto the face, and as that could put its centre on the slab, 72 more that were docked. It then tried 96 changes to the lowest. Another learned potential relaxed 144 more starts. DFT relaxed 4 of the proposed structures.", "known_errors": ["Against 9 binding energies of H, O and small molecules on Ru, Rh and Ir, derived from measurements, the mean absolute error was 0.33 eV (29% of the mean size) in rev-vdW-DF2, 0.49 (43%) in r²SCAN+rVV10, 0.33 (29%) in optB88-vdW and 0.29 (25%) in RPBE. In rev-vdW-DF2, all of them were too strong. RPBE's error is mostly that of NH₃ and two alkanes, which it binds too weakly or not at all. In rev-vdW-DF2, 7 differences between them of over 0.2 eV (0.61 on average) were 25% off, and 100% had the right sign. So rev-vdW-DF2 missed our pass mark (0.2 eV and 25%, with differences under 50% off and 85% right in sign). Trends between faces are barely tested. No measured case had a halogen, a precursor or a large ligand, or was on Mo or a compound.", "In all 26 whole reactions that were checked against tabulated enthalpies (of metal halides, carbonyls and RuO₄), all four methods put the way from the gaseous precursor to the film too far uphill, by a mean 1.6 to 1.9 eV a molecule (47% to 57% of the mean size). Their spread doesn't show this error, and how it's shared among the steps is unknown.", "A random 75 early fragments were searched again, about three times as hard and from another seed. In rev-vdW-DF2 that found a state over 0.1 eV lower (3% of a mean formation energy) in 6 of them, by at most 0.8 eV. The larger ones among them had had about 50 to 65 starts on PET-MAD, where later ones have 112."], "adsorption_energy_eV": {"reaction": "Rh(hfac)(CO)2(g) → Rh(hfac)(CO)2*", "rev-vdW-DF2": -4.26, "r²SCAN+rVV10": -5.2, "optB88-vdW": -4.24, "RPBE": -1.37, "range": "3.83 eV, 102% of their mean size (0.96 eV without RPBE)", "signs": "agree"}, "formation_energy_eV": {"reaction": "Rh(solid) + 7 CH4(g) + 4 H2O(g) + 6 HF(g) → Rh(hfac)(CO)2* + 20.5 H2(g)", "rev-vdW-DF2": 9.83, "r²SCAN+rVV10": 10.21, "optB88-vdW": 9.34, "RPBE": 14.17, "range": "4.83 eV, 44% of their mean size (0.87 eV without RPBE)", "signs": "agree"}, "desorption": {"about": "Whole, by detailed balance with an ideal gas, assuming that every collision sticks with no barrier, on 15 sites a nm². It may react sooner. The adsorbate's atoms vibrate harmonically on a rigid slab, with imaginary modes and those under 50 cm⁻¹ raised to that, which understates the entropy of what is loosely bound.", "°C": [200, 300, 400], "rev-vdW-DF2_zero_point_change_on_adsorbing_eV": -0.1, "free_energy_of_adsorption_at_10_Pa_eV": {"rev-vdW-DF2": [-2.78, -2.46, -2.14], "r²SCAN+rVV10": [-3.72, -3.4, -3.08], "optB88-vdW": [-2.76, -2.44, -2.12], "RPBE": [0.12, 0.43, 0.75]}, "log10_rate_constant_per_s": {"rev-vdW-DF2": [-26.0, -18.0, -12.5], "r²SCAN+rVV10": [-36.0, -26.3, -19.5], "optB88-vdW": [-25.7, -17.8, -12.3], "RPBE": [4.9, 7.4, 9.2], "range": [40.9, 33.7, 28.7], "range_without_RPBE": [10.3, 8.5, 7.2]}}, "in_rev-vdW-DF2": {"bonded": "Rh to 4 Rh; C to 1 Rh (×4); O to 1 Rh (×2); C to 2 Rh", "bonds_to_the_slab_Å": {"Rh1–Rh(s)": [2.69, 2.69, 2.75, 2.75], "C2–Rh(s)": [1.95], "C4–Rh(s)": [1.95], "O6–Rh(s)": [2.07], "C7–Rh(s)": [2.14], "C8–Rh(s)": [2.39, 2.39], "C10–Rh(s)": [2.14], "O11–Rh(s)": [2.07]}, "own_bonds_Å": {"Rh1–C2": 2.03, "C2–O3": 1.18, "Rh1–C4": 2.03, "C4–O5": 1.18, "Rh1–O6": 2.22, "O6–C7": 1.36, "C7–C8": 1.46, "C8–C10": 1.46, "Rh1–O11": 2.23, "C10–O11": 1.36, "C10–C12": 1.53, "C12–F13": 1.35, "C12–F14": 1.35, "C12–F15": 1.36, "C7–C16": 1.53, "C16–F17": 1.35, "C16–F18": 1.35, "C16–F19": 1.36}, "bader_charge_e": -1.11, "bader_charges_e": {"Rh1": 0.54, "C2": 0.83, "O3": -1.06, "C4": 0.84, "O5": -1.06, "O6": -0.99, "C7": 0.53, "C8": -0.11, "C10": 0.53, "O11": -0.99, "C12": 1.75, "F13": -0.61, "F14": -0.64, "F15": -0.64, "C16": 1.75, "F17": -0.61, "F18": -0.64, "F19": -0.64}, "work_function_eV": {"clean": 5.37, "with_it": 5.72}, "d_band_centre_of_the_bonded_atoms_when_clean_eV": -1.69, "largest_move_of_a_slab_atom_Å": 0.17, "wavenumbers_cm-1": "40 47 59 59 61 62 69 77 88 111 135 151 176 190 205 208 216 234 262 325 338 359 360 363 368 385 399 405 432 447 467 468 492 509 551 568 610 637 674 724 764 791 877 980 991 1061 1071 1092 1096 1161 1188 1205 1227 1381 1808 1825 3085", "poses_and_their_eV_above_it_on_the_structures_mesh": [["Rh to 4 Rh; C to 1 Rh (×4); O to 1 Rh (×2); C to 2 Rh", 0.0], ["Rh to 4 Rh; C to 1 Rh (×3); C to 2 Rh (×2); O to 1 Rh (×2)", 0.36], ["Rh to 4 Rh; C to 1 Rh (×3); O to 1 Rh (×2); C to 2 Rh", 0.41]], "structure_Å": "Rh1 0.00 0.00 1.95; C2 -1.44 -1.42 2.09; O3 -1.96 -1.79 3.08; C4 1.45 -1.41 2.09; O5 1.96 -1.79 3.08; O6 1.45 1.68 2.02; C7 1.29 3.03 2.09; C8 0.00 3.69 2.08; H9 0.00 4.69 2.53; C10 -1.30 3.03 2.09; O11 -1.45 1.68 2.02; C12 -2.32 3.61 3.08; F13 -2.05 3.16 4.33; F14 -2.29 4.97 3.13; F15 -3.59 3.24 2.79; C16 2.31 3.62 3.08; F17 2.05 3.16 4.33; F18 2.28 4.97 3.13; F19 3.58 3.25 2.78; Rh(s) -1.40 -1.55 0.15; Rh(s) -1.42 1.21 0.01; Rh(s) 1.40 -1.55 0.15; Rh(s) 1.42 1.21 0.01; Rh(s) 1.38 3.89 0.14; Rh(s) -1.38 3.89 0.14"}, "run_times": ["a search for a fragment's poses with the learned potential PET-MAD (144 atoms): 3,567 s on 16 vCPUs (Intel Xeon).", "relaxations with a learned potential, and not DFT (144 atoms): 47 s on one shared H100.", "rev-vdW-DF2 relaxation of a slab, 5 runs (125 to 144 atoms): 209 to 886 s each on 16 vCPUs (AMD EPYC, Intel Xeon).", "a run of the DFT code that needed more memory, 2 runs (125 to 144 atoms): 338 to 912 s each on 16 vCPUs (AMD EPYC, Intel Xeon).", "rev-vdW-DF2 single point on a slab, with a search for lower electronic states, 2 runs (125 to 144 atoms): 505 to 1,073 s each on 32 vCPUs (AMD EPYC, Intel Xeon).", "r²SCAN+rVV10 single point on a slab, with a search for lower electronic states, 2 runs (125 to 144 atoms): 424 to 561 s each on 16 vCPUs (AMD EPYC, Intel Xeon).", "optB88-vdW single point on a slab, with a search for lower electronic states, 2 runs (125 to 144 atoms): 151 to 370 s each on 16 vCPUs (AMD EPYC, Intel Xeon).", "RPBE single point on a slab, with a search for lower electronic states, 2 runs (125 to 144 atoms): 276 to 285 s each on 16 vCPUs (Intel Xeon).", "rev-vdW-DF2 single point on a slab, with a search for lower electronic states (125 atoms): 210 s on 16 vCPUs (Intel Xeon).", "rev-vdW-DF2 force constants of an adsorbate by finite differences in the DFT code, 4 runs (144 atoms): 1,567 to 3,749 s each on 16 vCPUs (AMD EPYC, Intel Xeon)."]}